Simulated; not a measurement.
{"formula": "Cs2SO4", "space_group": "Pnma", "property": "the optical frequencies, with the atoms that move in each", "method": {"name": "lattice dynamics at Γ, starting from the crystal as relaxed in optB86b-vdW", "program": "VASP 6.6.1", "run_in": "optB86b-vdW", "as_run": ["VASP calculated the vibrations at Γ from displacements in optB86b-vdW, for the relaxed crystal."], "in_general": "The harmonic frequencies at the zone centre of the primitive cell are calculated in the ground state's own method and magnetic order, for a metal or an insulator. They leave out the longitudinal shift, anharmonicity and the rest of the zone, so they can't show that a crystal is stable. Against 15 or more crystals' measurements, r²SCAN's and HSE06's highest frequency was typically 2 or 3% off, more if soft. Our DFT code gives the force constants, or VASP the forces on displaced atoms, from which our own scripts take them. The scripts impose the crystal's symmetry and the acoustic sum rule, and find the modes."}, "notes": ["VASP calculated the vibrations at Γ from displacements in optB86b-vdW, for the relaxed crystal."], "structure": {"cell": {"a": 8.223, "b": 6.218, "c": 10.887}, "sites": [["Cs", "4c", 0.0136, 0.25, 0.1977], ["Cs", "4c", 0.3268, 0.25, 0.9083], ["S", "4c", 0.2581, 0.25, 0.5831], ["O", "4c", 0.2026, 0.25, 0.4515], ["O", "4c", 0.4398, 0.25, 0.59], ["O", "8d", 0.1923, 0.053, 0.6456]], "relaxed_in": "optB86b-vdW", "starting_structure": "a measured one from the Crystallography Open Database"}, "values": {"lowest_optical_vibration_at_Γ_in_cm⁻¹": 40, "highest_vibration_at_Γ_without_the_longitudinal_shift_in_cm⁻¹": 1085}, "notes_on_the_results": {"notes": ["Optical vibrations at Γ in cm⁻¹, each with the element that has the largest share of its kinetic energy: 40 (78% Cs), 45 (86% Cs), 51 (79% Cs), 52 (90% Cs), 53 (88% Cs), 54 (100% Cs), 56 (78% Cs), 57 (94% Cs), 59 (81% Cs), 60 (97% Cs), 60 (98% Cs), 61 (98% Cs), 63 (89% Cs), 65 (93% Cs), 66 (99% Cs), 70 (94% Cs), 72 (95% Cs), 72 (86% Cs), 73 (99% Cs), 83 (87% Cs), 86 (89% Cs), 90 (76% O), 92 (75% O), 103 (76% O), 103 (62% O), 103 (73% O), 106 (79% O), 108 (63% O), 111 (61% O), 113 (79% O), 114 (62% O), 114 (58% O), 114 (97% O), 115 (88% O), 116 (96% O), 121 (97% O), 122 (62% O), 122 (76% O), 124 (79% O), 125 (72% O), 127 (78% O), 128 (78% O), 131 (68% O), 132 (85% O), 140 (67% O), 416 (100% O), 418 (100% O), 419 (100% O), 422 (100% O), 422 (100% O), 422 (100% O), 424 (100% O), 424 (100% O), 570 (78% O), 571 (78% O), 573 (79% O), 574 (78% O), 575 (78% O), 575 (78% O), 576 (78% O), 576 (78% O), 578 (78% O), 578 (80% O), 580 (79% O), 586 (81% O), 916 (100% O), 916 (100% O), 916 (100% O), 916 (100% O), 1031 (54% O), 1037 (54% O), 1037 (54% O), 1038 (54% O), 1038 (54% O), 1040 (54% O), 1040 (54% O), 1052 (55% O), 1064 (55% O), 1067 (54% O), 1085 (54% O), 1085 (54% O). In a polar crystal these are the transverse frequencies.", "Each element's frequency in cm⁻¹, if one of its atoms moved in every primitive cell, all in step, with the other atoms held, as a root mean square over sites and directions: Cs 69, S 761 and O 565. The root mean square of all the frequencies at Γ, with the three acoustic ones as zero, is 517 cm⁻¹."]}, "run_times": {"this_calculation": ["VASP, optB86b-vdW forces in one displaced cell for Γ phonons, 26 runs (28 atoms, 24 k-points): 5.5 to 15 min each on 16 vCPUs, summing to 3.9 h."]}}